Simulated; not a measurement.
{"formula": "CaSn2O5", "space_group": "Cmcm", "property": "electronic permittivity and Born charges", "method": {"name": "HSE06 perturbation theory, with the ions held, on the structure from r²SCAN", "program": "dft", "known_error": "In our tests of HSE06 on 19 crystals without moments, the electronic permittivity was typically 2% from the measured one, and at worst 35% too low."}, "notes": ["The indices and the reflectance, at normal incidence, hold well below the gap and above the vibrations, and the polarisability is by Clausius and Mossotti's relation. A single permittivity is a mean over directions, and the single index and the reflectance follow from the mean electronic permittivity. The principal indices are listed lowest first, and the birefringence is their spread.", "Tensors have x along a and y in the plane of a and b, and a Born tensor is that of the atom at its site's listed position, with a row for each direction of the field. An element's sites are numbered in the structure's order.", "The structure's stability wasn't tested in HSE06.", "The values leave out spin–orbit coupling.", "The remaining notes are on the crystal's structure and ground state.", "The gap of an oxide of Zn, Cd, In or tetravalent Sn in r²SCAN is often half the real one."], "caution": "Some of these results are doubtful; see the notes after them.", "structure": {"cell": {"a": 3.946, "b": 10.77, "c": 10.73}, "sites": [["Ca", "4c", 0, 0.1931, 0.25], ["Sn", "8f", 0, 0.1321, 0.5629], ["O", "4c", 0, 0.8034, 0.25], ["O", "8f", 0, 0.0475, 0.1088], ["O", "8f", 0, 0.3068, 0.0524]], "relaxed_in": "r²SCAN", "starting_structure": "a calculated one from the Alexandria database"}, "values": {"electronic_permittivity": 3.48, "refractive_index": 1.87, "principal_refractive_indices": [1.844, 1.877, 1.879], "birefringence": 0.035, "reflectance_below_the_gap": 0.091, "electronic_polarisability_Å3_per_formula_unit": 12.3, "electronic_permittivity_tensor": [[3.4, 0, 0], [0, 3.53, 0], [0, 0, 3.52]], "born_charges_e": [{"site": "Ca", "mean": 2.3, "tensor": [[1.95, 0, 0], [0, 2.35, 0], [0, 0, 2.61]]}, {"site": "Sn", "mean": 4.11, "tensor": [[4.09, 0, 0], [0, 4.21, 0.15], [0, 0.25, 4.04]]}, {"site": "O1", "mean": -2.2, "tensor": [[-1.83, 0, 0], [0, -1.54, 0], [0, 0, -3.22]]}, {"site": "O2", "mean": -1.93, "tensor": [[-1.19, 0, 0], [0, -2.58, -0.03], [0, -0.1, -2.03]]}, {"site": "O3", "mean": -2.23, "tensor": [[-2.96, 0, 0], [0, -2.03, -0.2], [0, -0.2, -1.71]]}]}, "ground_state": {"method": "r²SCAN", "program": "dft", "energy_above_hull_meV_per_atom": 98, "magnetic_order": "none"}, "notes_on_the_results": {"notes": ["Those differ slightly, which adds to the error of any difference between the runs, and can by itself fail a check.", "The field's k-mesh was a little too coarse. So HSE06's response is corrected by two thirds of the change that r²SCAN shows from that mesh to a converged one, since HSE06's electronic permittivity changed by about that share in our tests. Uncorrected, the mean electronic permittivity is 3.46.", "The remaining notes are on the crystal's structure and ground state.", "Another structure of this formula, one built by analogy in space group P-1, lies 29 meV per atom below the crystal."]}, "run_times": {"this_property": ["HSE06 single point (16 atoms, 24 k-points): 12 s on 16 vCPUs (AMD EPYC).", "HSE06 DFPT permittivity and Born charges with their ground state (16 atoms, 24 k-points): 10 min on 16 vCPUs (Intel Xeon).", "r²SCAN DFPT permittivity and Born charges with their ground state (16 atoms, 24 k-points): 82 s on 16 vCPUs (Intel Xeon).", "r²SCAN DFPT permittivity and Born charges with their ground state (16 atoms, 80 k-points, further k-points of its own for the field's response): 20 s on 16 vCPUs (AMD EPYC).", "Together these used 3.2 vCPU-hours."]}}